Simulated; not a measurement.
{"formula": "Zr2NiSi2", "space_group": "C2/m", "property": "electric field gradients and quadrupole couplings", "method": {"name": "r²SCAN", "program": "our DFT code", "known_error": "In our tests on 74 crystals, 83 quadrupole couplings of various elements lay typically 10% from the measured ones, and within 25% four times in five, though small ones can be far off."}, "notes": ["The gradients are for atoms at rest. Vzz is the tensor's principal value of largest size. A coupling is the size of eQVzz/h, for the isotope's tabulated quadrupole moment Q (Stone, IAEA, INDC(NDS)-0833, 2021). A site's number counts its element's sites in the structure's order.", "The gradient at Ni is less sure than the known error says. In our repeats of gradients over 0.3 × 10²¹ V/m² that passed our other checks, our DFT code's and VASP's sizes differed by over a quarter at 17 of 48 sites of Ni and 12 of 44 of Ir, against 4% of all others."], "caution": "Some of these results are doubtful; see the notes after them.", "values": {"sites": {"Zr1": {"Vzz_1e21_V_per_m2": -2.21, "asymmetry": 0.53, "isotope": "91Zr", "quadrupole_coupling_size_MHz": 9.39, "highest_NQR_line_MHz": 2.68}, "Zr2": {"Vzz_1e21_V_per_m2": 3.71, "asymmetry": 0.46, "isotope": "91Zr", "quadrupole_coupling_size_MHz": 15.8, "highest_NQR_line_MHz": 4.56}, "Ni": {"Vzz_1e21_V_per_m2": 2.18, "asymmetry": 0.44, "Vzz_axis": "at 71° to its shortest bond (to Si)", "isotope": "61Ni", "quadrupole_coupling_size_MHz": 8.54, "highest_NQR_line_MHz": 4.41}, "Si1": {"Vzz_1e21_V_per_m2": 3.41, "asymmetry": 0.34}, "Si2": {"Vzz_1e21_V_per_m2": 2.35, "asymmetry": 0.21}}}, "structure": {"cell": {"a": 9.814, "b": 3.886, "c": 9.501, "beta": 117.97}, "sites": [["Zr", "4i", 0.0014, 0, 0.1752], ["Zr", "4i", 0.1896, 0, 0.6033], ["Ni", "4i", 0.2803, 0, 0.1441], ["Si", "4i", 0.3545, 0, 0.9352], ["Si", "4i", 0.4829, 0, 0.6186]], "relaxed_in": "r²SCAN", "starting_structure": "a calculated one from the Alexandria database"}, "ground_state": {"method": "r²SCAN", "program": "our DFT code", "energy_above_hull_meV_per_atom": 0, "magnetic_order": "none"}, "notes_on_the_results": {"notes": ["By Löwdin's projections, Ni's d orbitals hold 8.87 electrons, and dxy + dx²−y² − (dxz + dyz)/2 − dz² is +0.01, with z along the axis of Vzz. These counts move charge from anions to cations, so they compare only between sites with like neighbours, and to about 0.03 electron. A positive imbalance makes Vzz more positive, but uneven p orbitals, which aren't counted, often outweigh it.", "At Zr1, Zr2, Si1 and Si2, a coarser mesh of k-points may change the gradient by up to a quarter, or by 0.04 × 10²¹ V/m² where it is small."]}, "run_times": {"this_property": ["Our DFT code, r²SCAN single point with electric field gradients, 2 runs (10 atoms): 17 s (1,200 k-points) and 33 s (2,688 k-points) on 16 vCPUs (AMD EPYC).", "Our DFT code, r²SCAN single point (10 atoms, 540 k-points): 14 s on 16 vCPUs (AMD EPYC).", "Together these used 17 vCPU-minutes."]}}